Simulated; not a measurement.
{"formula": "AuGeAs", "space_group": "C2", "property": "second-order optical susceptibility", "method": {"name": "r²SCAN perturbation theory to third order, for the electrons at low frequency with the ions held", "program": "The DFT code, with our own scripts for the figures over directions", "known_error": "The error of these figures isn't known, since our tests against measurement counted no such run."}, "notes": ["The response has local fields but no excitons, and keeps r²SCAN's own gap, which is about 0.7 eV on its k-mesh, though a mesh can miss the band edges.", "The values leave out spin–orbit coupling."], "caution": "Some of these results are doubtful; see the notes after them.", "values": {"powder_d_pm_per_V": null, "largest_d_with_pump_and_harmonic_polarised_alike_pm_per_V": null}, "structure": {"cell": {"a": 7.51, "b": 6.267, "c": 6.338, "beta": 118.85}, "sites": [["Au", "4c", 0.2486, 0, 0.2468], ["Ge", "4c", 0.1858, 0.3693, 0.0791], ["As", "4c", 0.1853, 0.1255, 0.5851]], "relaxed_in": "r²SCAN", "starting_structure": "a calculated one from the Materials Project"}, "ground_state": {"method": "r²SCAN", "program": "dft", "energy_above_hull_meV_per_atom": 36, "magnetic_order": "none"}, "notes_on_the_results": {"notes": ["This run failed a check, so its figures are only in these notes, as calculated, and aren't given as values. In r²SCAN the gap is only 0.26 eV, under our limit of 0.3 eV, below which a response of third order may be far off. In r²SCAN the least direct gap is only 0.56 eV, under our limit of 0.7 eV, below which a response of third order depends strongly on the gap, and may not be converged.", "d = χ⁽²⁾/2 in pm/V, with x along a, y along b and z normal to both: d₂₂ = −942, d₂₃ = −534, d₁₆ = +148, d₁₄ = −43.0, and symmetry gives the rest.", "Kurtz and Perry's root mean square over orientations, as for a powder, is 571 pm/V. With the pump and its harmonic polarised alike, d reaches 962 pm/V, at θ = 64° from z and φ = 88° from x.", "The electrons' refractive index at low frequency is 3.709 for light polarised at θ = 56° from z and φ = 0° from x; 5.360 at θ = 34° from z and φ = 180° from x; 5.580 along b (x lies along a, and z is normal to a and b). Miller's ratio, the powder's d over the cube of the mean susceptibility of 23.5, is 0.044 pm/V. The run bounds its own numerical error at 1.46 pm/V in an entry of d.", "The remaining notes are on the crystal's structure and ground state.", "The crystal lies 36 meV per atom above another structure of this formula, one from our own calculations in space group Cc.", "In r²SCAN, a gap as narrow as this crystal's is often half the real one, or less."]}, "run_times": {"this_property": ["r²SCAN DFPT Raman tensors and χ⁽²⁾ with their ground state (6 atoms, 100 k-points, 567-point k-mesh for the density and further k-points of its own for the field's response): 35 min on 16 vCPUs (AMD EPYC)."]}}